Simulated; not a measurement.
{"series": "Ions by the loss of F from M(NtBu)F, in the gas", "what_changes": "the central atom, M", "about": "These values are gathered from the members' own records, and the series may have further members that aren't given here. A pair of members is compared in the methods that have both. The methods disagree on it if two put it in opposite orders, each by more than any stated margin, and it's otherwise too close to tell if one is within that margin. Signs are counted likewise. A percentage is null where the mean size is within the margin. Agreement between methods doesn't show that they're right.", "quantities": [{"quantity": "the threshold at 0 K of dissociative attachment, with the electron on what is lost, in eV", "methods_and_checks": ["A threshold is the least energy that an electron has to bring for the parts at rest, with no barrier or resonance calculated, and a negative one means that the step gives out energy. Single points in PySCF, in a triple-zeta basis with diffuse functions (quadruple zeta for CCSD(T)), on ωB97X-D3(BJ) structures, with a shared spin–orbit shift and, unless the value is vertical, zero-point energy. A member may never have been made. Each ion has the lowest form that any start reached. Other isomers weren't searched for, and may lie lower. Thresholds of attachment aren't checked against measurements."], "members": [{"member": "e⁻ + Nb(NtBu)F → Nb(NtBu) + F⁻", "ωB97M-V": 2.72, "PBE0-D3(BJ)": 2.58, "r²SCAN-D4": 2.71, "B2GP-PLYP-D3(BJ)": 2.68, "CCSD(T)": 2.67}, {"member": "e⁻ + Ta(NtBu)F → Ta(NtBu) + F⁻", "note": "In ωB97M-V, Ta(NtBu)F is a mixture of spins (⟨S²⟩ is 0.31, against 0.00 for a pure singlet), and no energy is corrected for that.", "ωB97M-V": 2.81, "PBE0-D3(BJ)": 2.9, "r²SCAN-D4": 3.11, "B2GP-PLYP-D3(BJ)": 2.71, "CCSD(T)": 2.75}, {"member": "e⁻ + Mo(NtBu)F → Mo(NtBu) + F⁻", "note": "The methods disagree on the spin of Mo(NtBu): the quintet is lower in PBE0-D3(BJ) and r²SCAN-D4, by up to 0.35 eV. The relaxed Mo(NtBu) is taken as the triplet in every method. In the reference determinant of CCSD(T), Mo(NtBu) is a mixture of spins (⟨S²⟩ is 2.23, against 2.00 for a pure triplet), which makes CCSD(T) and B2GP-PLYP-D3(BJ) less sure.", "ωB97M-V": 2.86, "PBE0-D3(BJ)": 3.16, "r²SCAN-D4": 3.38, "B2GP-PLYP-D3(BJ)": 2.88, "CCSD(T)": 2.82}], "agreement": {"margin": 0.05, "all methods": {"on_each_member's_sign": {"agree": 3, "disagree": 0}, "on_each_pair's_order": {"agree": 1, "disagree": 0, "too_close_to_tell": 2}}, "PBE0-D3(BJ) against ωB97M-V": {"on_each_member's_sign": {"agree": 3, "disagree": 0}, "on_each_pair's_order": {"agree": 2, "disagree": 0, "too_close_to_tell": 1}, "mean_difference": 0.0833, "mean_absolute_difference_as_percent_of_the_mean_size": 6.3, "mean_absolute_difference_in_changes_between_members_as_percent_of_their_mean_size": 314.3}, "r²SCAN-D4 against ωB97M-V": {"on_each_member's_sign": {"agree": 3, "disagree": 0}, "on_each_pair's_order": {"agree": 2, "disagree": 0, "too_close_to_tell": 1}, "mean_difference": 0.27, "mean_absolute_difference_as_percent_of_the_mean_size": 9.9, "mean_absolute_difference_in_changes_between_members_as_percent_of_their_mean_size": 378.6}, "B2GP-PLYP-D3(BJ) against ωB97M-V": {"on_each_member's_sign": {"agree": 3, "disagree": 0}, "on_each_pair's_order": {"agree": 1, "disagree": 0, "too_close_to_tell": 2}, "mean_difference": -0.04, "mean_absolute_difference_as_percent_of_the_mean_size": 1.9, "mean_absolute_difference_in_changes_between_members_as_percent_of_their_mean_size": 85.7}, "CCSD(T) against ωB97M-V": {"on_each_member's_sign": {"agree": 3, "disagree": 0}, "on_each_pair's_order": {"agree": 2, "disagree": 0, "too_close_to_tell": 1}, "mean_difference": -0.05, "mean_absolute_difference_as_percent_of_the_mean_size": 1.8, "mean_absolute_difference_in_changes_between_members_as_percent_of_their_mean_size": 14.3}}}, {"quantity": "the threshold at 0 K of dissociative ionisation, in eV", "methods_and_checks": ["A threshold is the least energy that an electron has to bring for the parts at rest, with no barrier or resonance calculated, and a negative one means that the step gives out energy. Single points in PySCF, in a triple-zeta basis with diffuse functions (quadruple zeta for CCSD(T)), on ωB97X-D3(BJ) structures, with a shared spin–orbit shift and, unless the value is vertical, zero-point energy. A member may never have been made. Each ion has the lowest form that any start reached. Other isomers weren't searched for, and may lie lower. The check that follows covers only the members that are marked as within it. On 16 measured thresholds of dissociative ionisation (of halomethanes, three hydrides and three carbonyls), ωB97M-V is off by a mean of 0.25 eV (2.1%), which passes the limit of 3% that was set beforehand, as do its trends."], "members": [{"member": "e⁻ + Nb(NtBu)F → Nb(NtBu)⁺ + F + 2 e⁻", "ωB97M-V": 12.31, "PBE0-D3(BJ)": 12.28, "r²SCAN-D4": 12.47, "B2GP-PLYP-D3(BJ)": 12.42, "CCSD(T)": 12.49}, {"member": "e⁻ + Ta(NtBu)F → Ta(NtBu)⁺ + F + 2 e⁻", "note": "The methods disagree on the spin of Ta(NtBu)⁺: the triplet is lower in PBE0-D3(BJ) and r²SCAN-D4, by up to 0.06 eV. The relaxed Ta(NtBu)⁺ is taken as the singlet in every method. In ωB97M-V, Ta(NtBu)F is a mixture of spins (⟨S²⟩ is 0.31, against 0.00 for a pure singlet), and no energy is corrected for that. Its own record has more doubts.", "ωB97M-V": 13.03, "PBE0-D3(BJ)": 12.86, "r²SCAN-D4": 13.03, "B2GP-PLYP-D3(BJ)": 12.84, "CCSD(T)": 13.06}, {"member": "e⁻ + Mo(NtBu)F → Mo(NtBu)⁺ + F + 2 e⁻", "note": "In the reference determinant of B2GP-PLYP-D3(BJ), Mo(NtBu)⁺ is a mixture of spins (⟨S²⟩ is 4.16, against 3.75 for a pure quartet), which makes B2GP-PLYP-D3(BJ) less sure.", "ωB97M-V": 12.19, "PBE0-D3(BJ)": 12.03, "r²SCAN-D4": 12.18, "B2GP-PLYP-D3(BJ)": 12.24, "CCSD(T)": 12.2}], "agreement": {"margin": 0.05, "all methods": {"on_each_member's_sign": {"agree": 3, "disagree": 0}, "on_each_pair's_order": {"agree": 3, "disagree": 0}}, "PBE0-D3(BJ) against ωB97M-V": {"on_each_member's_sign": {"agree": 3, "disagree": 0}, "on_each_pair's_order": {"agree": 3, "disagree": 0}, "mean_difference": -0.12, "mean_absolute_difference_as_percent_of_the_mean_size": 1.0, "mean_absolute_difference_in_changes_between_members_as_percent_of_their_mean_size": 16.7}, "r²SCAN-D4 against ωB97M-V": {"on_each_member's_sign": {"agree": 3, "disagree": 0}, "on_each_pair's_order": {"agree": 3, "disagree": 0}, "mean_difference": 0.05, "mean_absolute_difference_as_percent_of_the_mean_size": 0.5, "mean_absolute_difference_in_changes_between_members_as_percent_of_their_mean_size": 20.2}, "B2GP-PLYP-D3(BJ) against ωB97M-V": {"on_each_member's_sign": {"agree": 3, "disagree": 0}, "on_each_pair's_order": {"agree": 3, "disagree": 0}, "mean_difference": -0.01, "mean_absolute_difference_as_percent_of_the_mean_size": 0.9, "mean_absolute_difference_in_changes_between_members_as_percent_of_their_mean_size": 35.7}, "CCSD(T) against ωB97M-V": {"on_each_member's_sign": {"agree": 3, "disagree": 0}, "on_each_pair's_order": {"agree": 3, "disagree": 0}, "mean_difference": 0.0733, "mean_absolute_difference_as_percent_of_the_mean_size": 0.6, "mean_absolute_difference_in_changes_between_members_as_percent_of_their_mean_size": 20.2}}}, {"quantity": "the threshold at 0 K of dissociative attachment, with the electron on what remains, in eV", "methods_and_checks": ["A threshold is the least energy that an electron has to bring for the parts at rest, with no barrier or resonance calculated, and a negative one means that the step gives out energy. Single points in PySCF, in a triple-zeta basis with diffuse functions (quadruple zeta for CCSD(T)), on ωB97X-D3(BJ) structures, with a shared spin–orbit shift and, unless the value is vertical, zero-point energy. A member may never have been made. Each ion has the lowest form that any start reached. Other isomers weren't searched for, and may lie lower. Thresholds of attachment aren't checked against measurements."], "members": [{"member": "e⁻ + Nb(NtBu)F → Nb(NtBu)⁻ + F", "note": "In the reference determinant of CCSD(T), Nb(NtBu)⁻ is a mixture of spins (⟨S²⟩ is 2.29, against 2.00 for a pure triplet), which makes CCSD(T) and B2GP-PLYP-D3(BJ) less sure.", "ωB97M-V": 5.13, "PBE0-D3(BJ)": 5.1, "r²SCAN-D4": 5.3, "B2GP-PLYP-D3(BJ)": 5.27, "CCSD(T)": 4.96}, {"member": "e⁻ + Ta(NtBu)F → Ta(NtBu)⁻ + F", "note": "In ωB97M-V, Ta(NtBu)F is a mixture of spins (⟨S²⟩ is 0.31, against 0.00 for a pure singlet), and no energy is corrected for that. In the reference determinant of CCSD(T), Ta(NtBu)⁻ is a mixture of spins (⟨S²⟩ is 2.20, against 2.00 for a pure triplet), which makes CCSD(T) and B2GP-PLYP-D3(BJ) less sure.", "ωB97M-V": 5.74, "PBE0-D3(BJ)": 5.57, "r²SCAN-D4": 5.77, "B2GP-PLYP-D3(BJ)": 5.84, "CCSD(T)": 5.6}, {"member": "e⁻ + Mo(NtBu)F → Mo(NtBu)⁻ + F", "note": "In the reference determinant of B2GP-PLYP-D3(BJ), Mo(NtBu)⁻ is a mixture of spins (⟨S²⟩ is 4.26, against 3.75 for a pure quartet), which makes B2GP-PLYP-D3(BJ) less sure.", "ωB97M-V": 5.4, "PBE0-D3(BJ)": 5.52, "r²SCAN-D4": 5.65, "B2GP-PLYP-D3(BJ)": 5.62, "CCSD(T)": 5.39}], "agreement": {"margin": 0.05, "all methods": {"on_each_member's_sign": {"agree": 3, "disagree": 0}, "on_each_pair's_order": {"agree": 2, "disagree": 0, "too_close_to_tell": 1}}, "PBE0-D3(BJ) against ωB97M-V": {"on_each_member's_sign": {"agree": 3, "disagree": 0}, "on_each_pair's_order": {"agree": 2, "disagree": 0, "too_close_to_tell": 1}, "mean_difference": -0.0267, "mean_absolute_difference_as_percent_of_the_mean_size": 2.0, "mean_absolute_difference_in_changes_between_members_as_percent_of_their_mean_size": 47.5}, "r²SCAN-D4 against ωB97M-V": {"on_each_member's_sign": {"agree": 3, "disagree": 0}, "on_each_pair's_order": {"agree": 3, "disagree": 0}, "mean_difference": 0.15, "mean_absolute_difference_as_percent_of_the_mean_size": 2.8, "mean_absolute_difference_in_changes_between_members_as_percent_of_their_mean_size": 36.1}, "B2GP-PLYP-D3(BJ) against ωB97M-V": {"on_each_member's_sign": {"agree": 3, "disagree": 0}, "on_each_pair's_order": {"agree": 3, "disagree": 0}, "mean_difference": 0.153, "mean_absolute_difference_as_percent_of_the_mean_size": 2.8, "mean_absolute_difference_in_changes_between_members_as_percent_of_their_mean_size": 19.7}, "CCSD(T) against ωB97M-V": {"on_each_member's_sign": {"agree": 3, "disagree": 0}, "on_each_pair's_order": {"agree": 3, "disagree": 0}, "mean_difference": -0.107, "mean_absolute_difference_as_percent_of_the_mean_size": 2.0, "mean_absolute_difference_in_changes_between_members_as_percent_of_their_mean_size": 26.2}}}]}